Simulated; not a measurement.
{"formula": "Ca3C3Te", "space_group": "P-6m2", "property": "band gap", "method": {"name": "HSE06, without phonons or spin–orbit coupling, but for the values that name the coupling", "program": "dft", "known_error": "In our tests on 150 semiconductors to which it gave 1 to 4 eV, HSE06 missed the measured gap by 0.3 eV on average, and was up to about 1 eV too narrow in ionic ones."}, "notes": ["The change that spin–orbit coupling makes to the gap is from HSE06 made self-consistent with it.", "In our tests on 16 gaps under 4 eV, HSE06 with the coupling was 0.2 eV narrower than measured on average, and it can be 1 eV narrower in an ionic crystal."], "values": {"band_gap_eV": 1.43, "gap_type": "indirect", "valence_top_at": "A", "conduction_bottom_at": "M", "least_direct_gap_eV": 2.18, "least_direct_gap_at": "A", "band_gap_with_spin_orbit_eV": 1.22, "least_direct_gap_with_spin_orbit_eV": 1.97}, "structure": {"cell": {"a": 4.157, "c": 9.571}, "sites": [["Ca", "1a", 0, 0, 0], ["Ca", "2h", "1/3", "2/3", 0.2929], ["C", "1e", "2/3", "1/3", 0], ["C", "2i", "2/3", "1/3", 0.1391], ["Te", "1b", 0, 0, 0.5]], "relaxed_in": "r²SCAN", "starting_structure": "a calculated one from the Open Quantum Materials Database"}, "ground_state": {"method": "r²SCAN", "program": "dft", "energy_above_hull_meV_per_atom": 116, "band_gap_eV": 1.02, "band_gap_with_spin_orbit_eV": 0.83, "magnetic_order": "none"}, "run_times": {"this_property": ["HSE06 single point with band energies (7 atoms, 147 k-points, bands at 5 k-points): 14 s on 16 vCPUs (AMD EPYC).", "HSE06 single point (7 atoms, 32 k-points): 4 s on 16 vCPUs (AMD EPYC).", "HSE06+SOC single point (7 atoms, 32 k-points): 25 s on 16 vCPUs (AMD EPYC).", "Together these used 11 vCPU-minutes."]}}